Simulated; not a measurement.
{"fragment": "CH3C(O)O", "formula": "C2H3O2", "face": "Pt(111)", "about": "Part of a network of reactions for the thermal atomic layer deposition of Pt on itself. The slab was cut from the crystal at rev-vdW-DF2's lattice (a = 3.954 Å), and is 6.8 Å thick, with its lowest 50% of atoms held. In rev-vdW-DF2's tests of this slab with Cl, CO and an adatom, a finer k-mesh than the energies' moved an energy of adsorption by up to 0.02 eV (1.5%), a wider cell (where the site was the same) by 0.03 eV (1.7%), and more held layers by 0.04 eV (2.7%), where the percentages are of those energies' mean size.", "method": "Plane-wave PAW DFT. rev-vdW-DF2 made the structures and vibrations, from starts that learned potentials proposed, and r²SCAN+rVV10, optB88-vdW and RPBE are single points on those structures. optB88-vdW is close kin to rev-vdW-DF2, so their agreement shows little, and RPBE has no dispersion, so it binds large fragments too weakly. A star marks what is adsorbed. Each fragment is alone in its cell on a clean face, where a film that grows is crowded and rough. Energies are electronic, with no zero-point energy unless they say so. The slab is Pt76, with its lowest 38 atoms held, in a cell of 1.29 nm² by 25 Å, with a dipole correction. Its k-mesh is 2×2 shifted for structures and 3×3 shifted for energies, which are extrapolated from a Gaussian smearing of 0.2 eV. Each energy had a search for lower electronic states. rev-vdW-DF2's also tested for a magnet, and the other methods have spin only where it found one. Free molecules and solids were relaxed in rev-vdW-DF2 too, in cells and meshes of their own, and each method has one cutoff for them and the slab. Atoms count as bonded within 1.22 times the sum of their covalent radii plus 0.1 Å, and hollows of different stacking aren't told apart. Wavenumbers are with the slab held still, so by the reduced mass the stretch of a bond to one of its atoms is too low, by up to about half where that atom is much the lighter.", "search": "The learned potential PET-MAD relaxed 112 starts, which were made by docking it at random sites. It then tried 64 changes to the lowest. Another learned potential relaxed 144 more starts. DFT relaxed 2 of the proposed structures.", "known_errors": ["Against 9 binding energies of H, O and small molecules on Ru, Rh and Ir, derived from measurements, the mean absolute error was 0.33 eV (29% of the mean size) in rev-vdW-DF2, 0.49 (43%) in r²SCAN+rVV10, 0.33 (29%) in optB88-vdW and 0.29 (25%) in RPBE. In rev-vdW-DF2, all of them were too strong. RPBE's error is mostly that of NH₃ and two alkanes, which it binds too weakly or not at all. In rev-vdW-DF2, 7 differences between them of over 0.2 eV (0.61 on average) were 25% off, and 100% had the right sign. So rev-vdW-DF2 missed our pass mark (0.2 eV and 25%, with differences under 50% off and 85% right in sign). Trends between faces are barely tested. No measured case had a halogen, a precursor or a large ligand, or was on Mo or a compound.", "A random 75 early fragments were searched again, about three times as hard and from another seed. In rev-vdW-DF2 that found a state over 0.1 eV lower (3% of a mean formation energy) in 6 of them, by at most 0.8 eV. The larger ones among them had had about 50 to 65 starts on PET-MAD, where later ones have 112."], "first_starts_that_became_something_else_on_PET-MAD": {"CH3* + CO2*": 2}, "formation_energy_eV": {"reaction": "2 CH4(g) + 2 H2O(g) → CH3C(O)O* + 4.5 H2(g)", "rev-vdW-DF2": 1.98, "r²SCAN+rVV10": 2.05, "optB88-vdW": 1.86, "RPBE": 3.09, "range": "1.23 eV, 55% of their mean size (0.19 eV without RPBE)", "signs": "agree"}, "in_rev-vdW-DF2": {"bonded": "O to 1 Pt (×2)", "bonds_to_the_slab_Å": {"O6–Pt(s)": [2.1], "O7–Pt(s)": [2.1]}, "own_bonds_Å": {"C1–H2": 1.09, "C1–H3": 1.1, "C1–H4": 1.1, "C1–C5": 1.51, "C5–O6": 1.27, "C5–O7": 1.27}, "bader_charge_e": -0.39, "bader_charges_e": {"C1": 0.03, "H2": 0.05, "H3": 0.05, "H4": 0.05, "C5": 1.53, "O6": -1.05, "O7": -1.05}, "work_function_eV": {"clean": 5.95, "with_it": 5.31}, "d_band_centre_of_the_bonded_atoms_when_clean_eV": -2.18, "largest_move_of_a_slab_atom_Å": 0.07, "wavenumbers_cm-1": "42 60 100 126 153 225 266 538 586 660 927 1006 1019 1337 1348 1401 1427 1461 2967 3038 3075", "structure_Å": "C1 0.00 0.00 4.20; H2 -0.68 0.75 4.61; H3 1.01 0.12 4.61; H4 -0.37 -1.00 4.48; C5 0.03 0.08 2.70; O6 -1.01 0.55 2.14; O7 1.09 -0.36 2.14; Pt(s) -1.25 0.71 0.06; Pt(s) 1.36 -0.42 0.06"}, "run_times": ["a search for a fragment's poses with the learned potential PET-MAD (83 atoms): 870 s on 16 vCPUs (Intel Xeon).", "relaxations with a learned potential, and not DFT (83 atoms): 21 s on one shared H100.", "rev-vdW-DF2 relaxation of a slab, 3 runs (76 to 83 atoms): 85 to 574 s each on 16 vCPUs (AMD EPYC, Intel Xeon).", "rev-vdW-DF2 single point on a slab, with a search for lower electronic states, 3 runs (76 to 83 atoms): 26 to 1,558 s each on 16 vCPUs (AMD EPYC, Intel Xeon).", "r²SCAN+rVV10 single point on a slab, with a search for lower electronic states, 2 runs (76 to 83 atoms): 201 to 274 s each on 16 vCPUs (AMD EPYC).", "optB88-vdW single point on a slab, with a search for lower electronic states, 2 runs (76 to 83 atoms): 84 to 106 s each on 16 vCPUs (AMD EPYC).", "RPBE single point on a slab, with a search for lower electronic states, 2 runs (76 to 83 atoms): 88 to 118 s each on 16 vCPUs (Intel Xeon).", "rev-vdW-DF2 force constants of an adsorbate by finite differences in the DFT code, 2 runs (83 atoms): 738 to 912 s each on 16 vCPUs (AMD EPYC, Intel Xeon)."]}